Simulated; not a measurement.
{"formula": "Sr4Sb2O", "space_group": "I4/mmm", "property": "large polarons", "method": {"name": "r²SCAN+rVV10, by Fröhlich's model and Feynman's solution of it, from the band masses, the Born charges and the vibrations at Γ, with the response to a field in r²SCAN", "program": "dft", "known_error": "In our tests on six simple semiconductors and halides, the electrons' coupling lay within 20% of the value that follows from measurements in five (listed by Devreese, arXiv:cond-mat/0004497) and was half of it in CuCl (whose measured phonon we took from memory), and holes, edges of d or f bands and compounds of Pb, Bi or Po weren't tested."}, "notes": ["Spin–orbit coupling is left out. Where an edge is made of the levels of Sb, other than s levels, it can change that carrier's mass severalfold, and the other values change with the mass.", "Masses are in electron masses, at the polar phonons' energy from each band edge, and α is the Fröhlich coupling. The model leaves out short-range forces, which can trap a carrier whatever its α.", "Here k is in the reciprocal vectors of the cell that is given.", "The remaining notes are on the crystal's structure and ground state.", "The gap in r²SCAN+rVV10 is typically 20 to 30% too narrow, by our tests.", "With spin–orbit coupling a gap in r²SCAN+rVV10 is usually too narrow, so it needn't be nearer the real one than the gap without."], "caution": "Some of these results are doubtful; see the notes after them.", "values": {"electron_frohlich_coupling": null, "electron_polaron_binding_meV": null, "electron_polaron_mass_m_e": null, "hole_frohlich_coupling": null, "hole_polaron_binding_meV": null, "hole_polaron_mass_m_e": null, "mean_longitudinal_polar_phonon_meV": null}, "structure": {"cell": {"a": 4.957, "c": 17.209}, "sites": [["Sr", "4c", 0, 0.5, 0], ["Sr", "4e", 0, 0, 0.1681], ["Sb", "4e", 0, 0, 0.362], ["O", "2a", 0, 0, 0]], "relaxed_in": "r²SCAN+rVV10", "starting_structure": "a calculated one from the Materials Project"}, "ground_state": {"method": "r²SCAN+rVV10", "program": "dft", "energy_above_hull_meV_per_atom": 0, "magnetic_order": "none"}, "notes_on_the_results": {"notes": ["A polar vibration is so soft that the coupling depends on small errors in the forces. The lowest polar one lies at 15 cm⁻¹, and its kinetic energy is 54% Sr and 44% O. Adding (2.5 meV)² to the square of each vibration's energy changes the coupling by more than our limit of 8%.", "ε∞ is 7.20 and ε₀ is too large to be sure of, and 1/ε∞ − 1/ε₀, as a mean over directions, is 0.123. The longitudinal polar modes that screen most lie between 4 and 43 meV. One mean stands for them only roughly. Of all this, only ε∞ counts as a value.", "Electrons, at the zone-boundary point k = (0, 0, 1): the conductivity mass is 0.24, and α uses ⟨√m⟩² = 0.26. Summed over the polar modes, α is 2.09, and with a mean phonon of 15 meV the length √(ħ/2mω) is 30.9 Å. The polaron is bound by 32.4 meV, and its mass is 0.38. With the band's anisotropy, the coupling is taken to add to the polaron's mass as α = 2.38 would in a round band. By direction and band, the masses run from about 0.17 to 0.82 or more, so one mass stands for them only roughly. None of these numbers for the electrons counts as a value, since they rest on that soft vibration.", "Holes, at Γ: the conductivity mass is 0.40, and α uses ⟨√m⟩² = 0.44, over 2 bands. Summed over the polar modes, α is 2.69, and with a mean phonon of 15 meV the length √(ħ/2mω) is 24.1 Å. The polaron is bound by 42.0 meV, and its mass is 0.81. With the band's anisotropy, the coupling is taken to add to the polaron's mass as α = 3.27 would in a round band. The bands' mixing, which is left out, would make the polaron heavier. By direction and band, the masses run from about 0.13 to 1.7 or more, so one mass stands for them only roughly. None of these numbers for the holes counts as a value, since they rest on that soft vibration.", "The lowest vibration at Γ, at 15 cm⁻¹, is too near zero to tell whether the crystal would distort.", "With so narrow a calculated gap, ε∞ and a light band's mass can be far off, and the polarons' values with them."]}, "run_times": {"this_property": ["r²SCAN+rVV10 finite-difference Γ-point phonons with their ground state, 2 runs (7 atoms): 41 s (100 k-points) and 71 s (392 k-points) on 16 vCPUs (Intel Xeon).", "r²SCAN DFPT permittivity and Born charges with their ground state (7 atoms, 100 k-points, further k-points of its own for the field's response): 16 s on 16 vCPUs (AMD EPYC).", "r²SCAN+rVV10 single point with band energies, 2 runs (7 atoms, 75 k-points, bands at 49 k-points): 23 s each on 4 vCPUs (Intel Xeon).", "Together these used 37 vCPU-minutes."]}}